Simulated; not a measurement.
{"formula": "LiZnN", "space_group": "F-43m", "property": "Seebeck coefficient against doping and temperature", "of": {"carriers": "electrons"}, "method": {"name": "Boltzmann equation at a constant relaxation time, on HSE06's bands with spin–orbit coupling, as our own script fitted them to its levels and r²SCAN's", "program": "The DFT code and BoltzTraP2 26.3.1", "known_error": "In our only tests with gaps over 1 eV in r²SCAN, on three oxides and TiCoSb, whose gaps reach 2.2 eV, it fell short of all 14 measured coefficients, typically by a third."}, "notes": ["BoltzTraP2 interpolated the bands from 139 k-points that symmetry leaves distinct, and misses further points near the edges by about 2 meV.", "Each mass is that of one parabolic band with as many electrons and the same conductivity or Seebeck coefficient.", "While one sign of carrier conducts, the coefficient depends on how the relaxation time changes with energy, and not on its length. The second set of values has scattering in proportion to the density of states, which in doped crystals missed measurements by more, nearly always falling short, and sometimes had the wrong sign.", "The highest power factor is sought among the dopings of 10¹⁷ to 10²¹ per cm³ that give the coefficient the carriers' own sign, and leave the Fermi level within 0.5 eV of the gap.", "Doping only moves the Fermi level in the static crystal's bands, which is crude at 10²¹ per cm³. Phonon drag and polarons are left out, and whether the crystal can be so doped or so heated isn't calculated."], "caution": "Some of these results are doubtful; see the notes after them.", "values": {"net_doping_per_cm3": [1e+18, 1e+19, 1e+20, 1e+21], "seebeck_coefficient_microvolt_per_K": {"300 K": [-281, -112, -30, null], "600 K": [-372, -186, -60, null], "900 K": [-428, -237, -88, null]}, "seebeck_coefficient_with_scattering_by_density_of_states_microvolt_per_K": {"300 K": [-230, -75, -12, null], "600 K": [-317, -136, -26, null], "900 K": [-370, -180, -42, null]}, "conductivity_over_relaxation_time_1e18_per_ohm_m_s": {"300 K": [0.14, 1.4, 11, null], "600 K": [0.13, 1.3, 10, null], "900 K": [0.12, 1.2, 10, null]}, "fermi_level_above_the_conduction_band_bottom_eV": {"300 K": [-0.01, 0.08, 0.35, null], "600 K": [-0.09, 0.05, 0.34, null], "900 K": [-0.19, 0.01, 0.33, null]}, "conductivity_mass_in_electron_masses": {"300 K": [0.2, 0.21, 0.27, null], "600 K": [0.21, 0.22, 0.27, null], "900 K": [0.23, 0.23, 0.28, null]}, "seebeck_mass_in_electron_masses": {"300 K": [0.19, 0.19, 0.22, null], "600 K": [0.19, 0.2, 0.22, null], "900 K": [0.2, 0.2, 0.22, null]}, "highest_power_factor_over_relaxation_time_1e10_W_per_m_K2_s": {"300 K": 1.7, "600 K": 4.8, "900 K": 8.6}, "doping_at_that_power_factor_per_cm3": {"300 K": 7e+18, "600 K": 2e+19, "900 K": 4e+19}, "seebeck_coefficient_at_that_power_factor_microvolt_per_K": {"300 K": -134, "600 K": -134, "900 K": -133}, "gap_of_these_bands_eV": 1.9}, "structure": {"cell": {"a": 4.863}, "sites": [["Li", "4a", 0, 0, 0], ["Zn", "4b", 0.5, 0.5, 0.5], ["N", "4c", 0.25, 0.25, 0.25]], "relaxed_in": "r²SCAN", "starting_structure": "a measured one from the Crystallography Open Database"}, "ground_state": {"method": "r²SCAN", "program": "dft", "energy_above_hull_meV_per_atom": 0, "magnetic_order": "none"}, "notes_on_the_results": {"notes": ["The bands are r²SCAN's, corrected by a fit to HSE06's own levels at 64 k-points. Near the edges the fit misses a point that is left out of it by about 2 meV, on average.", "The bands have a gap of 1.90 eV, against a gap of 1.04 eV in r²SCAN with spin–orbit coupling.", "Within 0.3 eV of their bottom, the conduction bands have minima at Γ (one valley).", "A null Seebeck coefficient at one doping is where the Fermi level would lie over 0.5 eV beyond the gap, which wasn't calculated.", "The remaining notes are on the crystal's structure and ground state.", "Learned potentials relaxed some other structures of this formula and put them higher, and DFT didn't calculate them, so one may still be lower.", "At its size, the gap in r²SCAN is typically 20 to 40% too narrow, by our tests, and can be under half the real one."]}, "run_times": {"this_property": ["r²SCAN+SOC single point with band energies, 6 runs (3 atoms, 7×7×7 k-mesh): from 5 s (bands at 4 k-points) to 10 s (bands at 56 k-points) on 4 vCPUs (AMD EPYC), summing to 42 s.", "Gaussian-process model of a hybrid's correction to the bands, 3 runs: 1 to 2 s each on 4 vCPUs (AMD EPYC), summing to 4 s.", "HSE06+SOC single point with band energies, 2 runs (3 atoms, 6×6×6 k-mesh, light settings): 14 s (bands at 20 k-points) and 19 s (bands at 28 k-points) on 16 vCPUs (AMD EPYC).", "BoltzTraP2, band interpolation and Boltzmann transport (3 atoms, 8 bands, 139 irreducible k-points): 30 s on 4 vCPUs (AMD EPYC).", "BoltzTraP2, band interpolation and search for valleys (3 atoms, 8 bands, 139 irreducible k-points): 38 s on 4 vCPUs (AMD EPYC).", "Together these used 16 vCPU-minutes."]}}